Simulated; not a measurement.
{"fragment": "RhCl(CO)2", "formula": "RhC2O2Cl", "covered_by": "Al*, 12 in the cell, or 11.9 a nm²", "face": "Rh(111)", "about": "Part of a network of reactions for the thermal atomic layer deposition of Rh on itself. The slab was cut from the crystal at rev-vdW-DF2's lattice (a = 3.811 Å), and is 6.6 Å thick, with its lowest 50% of atoms held. In rev-vdW-DF2's tests of this slab with Cl, CO and an adatom, a finer k-mesh than the energies' moved an energy of adsorption by up to 0.01 eV (0.6%), a wider cell (where the site was the same) by 0.04 eV (2.1%), and more held layers by 0.06 eV (3.0%), where the percentages are of those energies' mean size. The clean slab has no moment in rev-vdW-DF2, but r²SCAN+rVV10 has a magnetic state that is 3 meV an atom lower, which isn't used.", "method": "Plane-wave PAW DFT in our DFT code. rev-vdW-DF2 made the structures and vibrations, from starts that learned potentials proposed, and r²SCAN+rVV10, optB88-vdW and RPBE are single points on those structures. optB88-vdW is close kin to rev-vdW-DF2, so their agreement shows little. RPBE has no dispersion, so it binds large fragments too weakly, to the slab and to each other. A star marks what is adsorbed. Energies are electronic, with no zero-point energy unless they say so. PET-MAD ran with D3 dispersion. The slab is Rh64, with its lowest 32 atoms held, in a cell of 1.01 nm² by 25 Å, with a dipole correction. Its k-mesh is 2×2 shifted for structures and 3×3 shifted for energies, which are extrapolated from a Gaussian smearing of 0.2 eV. Each energy had a search for lower electronic states. rev-vdW-DF2's also tested for a magnet, and the other methods have spin only where it found one. In a bond or a structure the slab's atoms are marked (s) and the layer's (l), and z is from the slab's highest atom under the layer alone. Atoms count as bonded within 1.22 times the sum of their covalent radii plus 0.1 Å, and hollows of different stacking aren't told apart. Wavenumbers are with the slab held still, so by the reduced mass the stretch of a bond to one of its atoms is too low, by up to about half where that atom is much the lighter. The layer is held still too, so the stretch of a heavy atom's bond to one of its light atoms can be several times too low. The layer serves as the surface. Its atoms stay near their places in the lowest arrangement found in which all touch the slab, and none of the slab's moves by over about 1.8 Å. Each energy is taken against that layer alone. Whatever the equation names is added to the whole layer. Whether such a layer would form, or last at a process's temperature, isn't tested here.", "the_layer_alone_in_rev-vdW-DF2": {"copies_by_their_bonds": {"Al to 3 Rh": 12}, "contacts_of_bonding_length_between_copies": {"Al–Al": 27}}, "known_errors": ["Against 9 binding energies of H, O and small molecules on Ru, Rh and Ir, derived from measurements, the mean absolute error was 0.33 eV (29% of the mean size) in rev-vdW-DF2, 0.49 (43%) in r²SCAN+rVV10, 0.33 (29%) in optB88-vdW and 0.29 (25%) in RPBE. In rev-vdW-DF2, all of them were too strong. RPBE's error is mostly that of NH₃ and two alkanes, which it binds too weakly or not at all. In rev-vdW-DF2, 7 differences between them of over 0.2 eV (0.61 on average) were 25% off, and 100% had the right sign. So rev-vdW-DF2 missed our pass mark (0.2 eV and 25%, with differences under 50% off and 85% right in sign). Trends between faces are barely tested. No measured case had a halogen, a precursor or a large ligand, or was on Mo or a compound.", "In all 26 whole reactions that were checked against tabulated enthalpies (of metal halides, carbonyls and RuO₄), all four methods put the way from the gaseous precursor to the film too far uphill, by a mean 1.6 to 1.9 eV a molecule (47% to 57% of the mean size). Their spread doesn't show this error, and how it's shared among the steps is unknown.", "That check is of clean faces. Among spectators only two values were checked, water's binding among O on Ru and CO's barrier to burning among O on Rh (with 0.44 of a layer, against the measured 0.5), and the mean absolute error was 0.18 eV (20% of the mean size) in rev-vdW-DF2, 0.33 (37%) in r²SCAN+rVV10, 0.18 (21%) in optB88-vdW and 0.27 (30%) in RPBE. These are too few for a pass.", "A lower arrangement may exist. A fragment that is no step's reactant has seldom had such a start.", "Of 161 random states and tops on covered faces, a search twice as long from another seed found one lower by over 0.1 eV for 29 (18%), by 1.12 eV at most, and only a higher one for 25. It found one for 1 of the 2 that had none.", "In 14 random cases with no spin in the narrower cells, VASP's r²SCAN+rVV10 gave the saddles' heights over their two ends within 0.008 eV of this program's on average (1.0% of their mean size), and 0.04 eV at worst."], "search": "The learned potential PET-MAD relaxed 112 starts, and then 96 changes to the lowest. The starts brought the free molecule down onto the layer, and as that could bond its centre to the surface, 72 more were docked. Another learned potential relaxed the lowest again, with more starts. DFT relaxed 3 of the proposed structures.", "reaction": "RhCl(CO)2(g) → RhCl(CO)2*", "its_energy_eV": {"covered": {"rev-vdW-DF2": -4.12, "r²SCAN+rVV10": -4.43, "optB88-vdW": -4.24, "RPBE": -3.05, "range": "1.38 eV, 35% of their mean size (0.31 eV without RPBE)", "signs": "agree"}, "clean": {"rev-vdW-DF2": -3.58, "r²SCAN+rVV10": -4.14, "optB88-vdW": -3.53, "RPBE": -1.92}}, "rise_from_the_clean_face_eV": {"rev-vdW-DF2": -0.54, "r²SCAN+rVV10": -0.3, "optB88-vdW": -0.71, "RPBE": -1.13, "range": "0.83 eV, 124% of their mean size (0.41 eV without RPBE)", "signs": "agree"}, "in_rev-vdW-DF2": {"bonded": "Rh to 3 Al; Cl to 1 Al", "bonded_on_the_clean_face": "Rh to 3 Rh; C to 1 Rh (×2); Cl to 2 Rh", "bonds_to_the_slab_Å": {"Rh1–Al(l)": [2.5, 2.51, 2.51], "Cl6–Al(l)": [2.22]}, "own_bonds_Å": {"Rh1–C2": 1.93, "C2–O3": 1.15, "Rh1–C4": 1.92, "C4–O5": 1.15}, "bader_charge_e": -2.22, "bader_charges_e": {"Rh1": -1.06, "C2": 0.94, "O3": -1.12, "C4": 0.94, "O5": -1.12, "Cl6": -0.78}, "work_function_eV": {"the_layer_alone": 4.6, "with_it": 4.99}, "structure_Å": "Rh1 0.00 0.00 3.78; C2 1.55 0.55 4.78; O3 2.46 0.95 5.36; C4 -1.54 0.57 4.79; O5 -2.45 0.97 5.36; Cl6 -0.01 -2.86 4.13; Al(l) 1.53 -0.69 1.91; Al(l) -1.53 -0.69 1.91; Al(l) 0.00 1.75 1.99; Al(l) 0.00 -3.34 1.96"}, "doubts": ["Some of these results are doubtful; see the notes after them."], "notes_on_the_results": {"doubts": ["In rev-vdW-DF2 1 of 3 starts of RhCl(CO)2* didn't stay as they were. The lowest of those became Rh(CO)2* + Cl*, 0.35 eV below the given state, which may be short-lived.", "On PET-MAD 62 of 112 starts of RhCl(CO)2* broke up, so it may split as it lands. Its state is only the lowest that stayed whole."]}, "run_times": ["a search for a fragment's layers with the learned potential PET-MAD (84 atoms): 578 s on 16 vCPUs (AMD EPYC).", "anneals by molecular dynamics, and relaxations with a learned potential, and not DFT (76 atoms): 73 s on one shared H100.", "relaxations with a learned potential, and not DFT, 2 runs (76 to 82 atoms): 1 to 45 s each on one shared H100.", "rev-vdW-DF2 relaxation of a slab in our DFT code, 7 runs (76 to 82 atoms): 26 to 573 s each on 16 vCPUs (AMD EPYC, Intel Xeon).", "rev-vdW-DF2 single point on a slab in our DFT code, with a search for lower electronic states, 5 runs (76 to 82 atoms): 24 to 783 s each on 16 vCPUs (AMD EPYC, Intel Xeon).", "a search for a fragment's poses with the learned potential PET-MAD (82 atoms): 1,287 s on 16 vCPUs (AMD EPYC).", "r²SCAN+rVV10 single point on a slab in our DFT code, with a search for lower electronic states, 2 runs (76 to 82 atoms): 209 to 311 s each on 16 vCPUs (Intel Xeon).", "optB88-vdW single point on a slab in our DFT code, with a search for lower electronic states, 2 runs (76 to 82 atoms): 57 to 70 s each on 16 vCPUs (AMD EPYC, Intel Xeon).", "RPBE single point on a slab in our DFT code, with a search for lower electronic states, 2 runs (76 to 82 atoms): 44 to 62 s each on 16 vCPUs (AMD EPYC, Intel Xeon).", "rev-vdW-DF2 force constants of an adsorbate by finite differences in our DFT code (82 atoms): 1,075 s on 16 vCPUs (Intel Xeon)."]}